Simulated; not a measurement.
{"property": "adsorption energy", "adsorbate": "InEt3", "adsorbate_name": "triethylindium", "adsorbate_formula": "C6H15In", "surface": "bare amorphous InGaZnO₄", "series": ["Adsorption of compounds of In on bare amorphous InGaZnO₄, changing the ligands", "Adsorption of the compounds MEt3 on bare amorphous InGaZnO₄, changing the central atom M"], "definition": "The energy of the slab with one adsorbate, less those of the relaxed clean slab and the free adsorbate, so that a negative one means binding. It has no zero-point, thermal or spin–orbit term.", "method": "Plane-wave PAW DFT, with a dipole correction and Gaussian smearing of 0.01 eV, extrapolated to none. r²SCAN+rVV10 relaxed the slabs at a cutoff of 570 eV with the Γ point. rev-vdW-DF2, RPBE-D3, HSE06-D3 and ωB97M-V are self-consistent single points on those structures, at 510 eV (570 for ωB97M-V). D3 is the dftd3 library's, with zero damping for RPBE and Becke–Johnson damping for HSE06. The free adsorbate is in a box, at Γ, relaxed from a conformer that the learned potential OrbMol chose. The DFT code's cutoffs are the middle of a smooth edge, and its single points have its search for lower electronic states. The slab's runs have no spin, and that with the adsorbate was tested for a magnetic state.", "slab": "The slab was cut from a glass that the learned potential PET-MAD-S 1.6 quenched from the melt, and that r²SCAN+rVV10 relaxed to zero stress. Its lower part is held, and carries three split water molecules. That potential placed the water, and annealed the slab, and r²SCAN+rVV10 then chose among several forms. Its cell has 51 O, 12 Zn, 12 In, 12 Ga and 6 H, and one adsorbate on one side, which is 0.86 per nm².", "search": "The learned potential PET-MAD with D3 and another learned potential proposed poses from 240 starts and 48 further moves. DFT took a few steps in 17 trials, and went on to relax 7. The search was for the whole molecule, and didn't look for its reactions, whose products may lie much lower. Starts were put in contact, so a barrier may lie between the gas and a structure here.", "known_errors": "Against 25 measured energies of small molecules on bare MgO, TiO₂ and ZnO, r²SCAN+rVV10 passed our check. It missed them by 0.12 eV on average (20% of their mean), always binding too strongly, and changes between like cases by 0.08 eV (23%). The other methods' errors in the energies were 9% in rev-vdW-DF2, 17% in RPBE-D3, 24% in HSE06-D3 and 19% in ωB97M-V. None of those adsorbates had In, so this case counts as unchecked. In 76 adsorptions of molecules on silicon and, less often, its oxide and nitride, mostly weak ones, the mean differences from our values corrected to CCSD(T) were 8% (0.05 eV) for r²SCAN+rVV10, 10% for rev-vdW-DF2, 12% for ωB97M-V, 15% for RPBE-D3 and 17% for HSE06-D3. In 70 random cases, two searches that were at least as thorough as this one differed by over 0.05 eV in five (by up to 1.2 eV, or about 50%), and in a sixth only one of them found a minimum with the molecule whole. So a lower structure is missed in a few per cent or more. In 25 cases, 1.3 to 2 times the area moved the energy by 0.02 eV on average (1%), and 0.19 at most. In 27 cases on nine crystalline faces, a slab half as thick again moved it by 0.01 eV on average (1%) and 0.08 at most, but on rutile TiO₂(110) the thickness moved it by up to 0.3 eV (12%). ", "notes": ["This is one patch of 1.2 nm² of one glass, whose sites differ from each other and from other patches'."], "adsorption_energy_eV": {"r²SCAN+rVV10": -2.09, "rev-vdW-DF2": -1.66, "RPBE-D3": -1.64, "HSE06-D3": -2.06, "ωB97M-V": -2.02}, "agreement": "The 5 functionals agree on the sign. They span 0.45 eV, or 22% of r²SCAN+rVV10's value.", "lower_product_from_another_start": {"about": "So in r²SCAN+rVV10 the whole adsorbate is at best metastable. The barrier to this wasn't calculated and may be high, and other products may lie lower.", "binding": "It is split into C4H10In (bonded to the surface's O) and C2H5 (bonded to the surface's In). Within the adsorbate 1 In–C bond opened. Within the slab 1 In–O bond opened and 1 In–O bond formed.", "energy_from_the_same_zero_eV": {"r²SCAN+rVV10": -2.98, "rev-vdW-DF2": -2.52, "RPBE-D3": -2.49, "HSE06-D3": -2.8, "ωB97M-V": -2.99}}, "log10_of_the_desorption_rate_per_s": {"about": "Only an estimate, which takes the binding energy for the barrier. Its prefactor of 1e16 per second is assumed, and could be off by two or three powers of ten. Each 0.1 eV of error in the energy is about another, and r²SCAN+rVV10 mostly binds too strongly, so the true rate is probably higher, and may lie outside the range. A reaction may come first.", "150 °C": {"r²SCAN+rVV10": -9, "range_over_the_functionals": [-9, -4]}, "300 °C": {"r²SCAN+rVV10": -2, "range_over_the_functionals": [-2, 2]}}, "in_r²SCAN+rVV10": {"geometry": {"about": "A bond here is a distance within 0.4 Å of the sum of two covalent radii, or 0.3 Å with H.", "binding": "Its In is bonded to 1 O of the surface; 1 of its C is bonded to 1 Zn of the surface.", "bonds_to_the_surface": {"adsorbate In (which had bonds to 3 C) to surface O (which had bonds to 2 Ga)": {"ang": [2.25], "bond_index_ICOBI": [0.36]}, "adsorbate C (which had bonds to 1 C, 2 H and 1 In) to surface Zn (which had bonds to 3 O)": {"ang": [2.29], "bond_index_ICOBI": [0.17]}}, "height_of_its_lowest_C_over_the_outermost_O_ang": 0.12, "its_most_changed_bonds_free_and_adsorbed_ang": {"In–C": [[2.185, 2.313], [2.185, 2.193], [2.185, 2.178]]}, "angles_free_and_adsorbed_deg": {"at its bonded In": [[120.0, 120.0, 120.0], [108.3, 115.9, 132.3]]}, "largest_move_in_the_slab_but_for_H_ang": {"Zn": 0.36}, "shortest_distance_to_its_periodic_images_ang": 4.24}, "parts_of_the_energy_eV": {"straining_the_slab": 0.37, "straining_the_adsorbate": 0.55, "between_its_periodic_images_without_the_slab": -0.01, "joining_the_two_in_those_shapes": -3.0}, "rVV10's_term_within_the_whole_eV": -0.54, "bader_charges_e": {"net_on_the_adsorbate's_atoms": 0.13, "at_its_closest_bonds_before_and_after": {"adsorbate In (which had bonds to 3 C)": [1.18, 1.3], "surface O (which had bonds to 2 Ga)": [-1.22, -1.28], "adsorbate C (which had bonds to 1 C, 2 H and 1 In)": [-0.32, -0.41], "surface Zn (which had bonds to 3 O)": [1.28, 1.25]}}, "dipole_of_the_free_adsorbate_debye": 0.01, "shift_of_the_vacuum_level_on_adsorption_eV": -0.63, "structure": {"about": "In Å, from the slab's nearest atom, with z along the outward normal.", "cell_ang": [[10.829, 0.0, 0.0], [0.318, 10.751, 0.0], [0.0, 0.0, 35.0]], "adsorbate": ["In -1.78 -1.97 3.20", "C -4.29 -0.77 1.74", "C -3.73 -0.96 3.15", "H -5.27 -0.30 1.74", "H -4.43 -1.74 1.24", "H -3.64 -0.13 1.13", "H -4.43 -1.54 3.76", "H -3.62 0.01 3.64", "C -0.55 -4.79 3.67", "C -0.98 -3.55 4.46", "H 0.29 -4.56 3.01", "H -0.22 -5.60 4.32", "H -1.37 -5.19 3.06", "H -0.14 -3.15 5.03", "H -1.75 -3.82 5.19", "C 0.94 0.01 2.97", "C -0.22 -0.60 2.19", "H 0.58 0.51 3.87", "H 1.63 -0.77 3.30", "H 1.51 0.76 2.42", "H 0.06 -1.40 1.50", "H -0.97 0.12 1.83"], "nearest_atoms_of_the_slab": ["Zn 0.00 0.00 0.00", "O -2.00 -3.01 1.22", "O 1.03 -4.03 0.70", "O -1.85 -0.26 -0.63", "Ga -2.38 -1.96 -0.29", "O 1.28 -1.29 -0.91", "O -6.89 -2.16 -0.09", "Ga -0.81 -4.10 0.31", "Zn -5.53 -2.39 -1.42", "O -3.63 -2.51 -1.53", "Zn 2.23 -2.83 0.00", "O 0.32 1.83 -0.37", "Ga 1.34 -5.84 0.42", "O -0.56 -5.94 0.10", "O 2.25 3.74 1.62", "Zn -7.52 -0.48 -0.74", "O -1.09 -3.09 -1.19", "In -2.66 1.05 -2.10", "O 3.12 1.36 -0.73", "O -4.73 1.54 -1.87", "O -5.18 3.19 0.68", "In 3.69 2.95 0.47", "O -2.55 2.76 -0.82"]}}, "orbital_levels_from_the_vacuum_eV": {"about": "A thin slab's edges differ from a thick crystal's, and may be those of either face. An empty level within 1.2 eV of the vacuum is left out.", "r²SCAN+rVV10": {"clean_slab_over_the_whole_zone": {"highest_filled": -7.22, "lowest_empty": -5.28}, "free_adsorbate": {"highest_filled": -5.48, "lowest_empty": -1.36}, "with_the_adsorbate_on_the_mesh": {"highest_filled": -5.7, "lowest_empty": -4.63, "shares_of_those_on_the_adsorbate": [0.87, 0.02]}}, "HSE06": {"clean_slab_over_the_whole_zone": {"highest_filled": -8.01, "lowest_empty": -4.99}, "free_adsorbate": {"highest_filled": -6.04, "lowest_empty": -1.26}, "with_the_adsorbate_on_the_mesh": {"highest_filled": -6.21, "lowest_empty": -4.38, "shares_of_those_on_the_adsorbate": [0.89, 0.02]}}}, "runs_below": "They are those on the slab with its adsorbate, and any that ran out of memory. The references' had like inputs, and are left out with their warnings. The first steps were stopped after six on purpose, which the DFT code can call a failure.", "run_times": ["run in the DFT code that needed more memory, 3 runs: 48 to 1,171 s each on 8 vCPUs (AMD EPYC, Intel Xeon).", "relaxations with a learned potential, and not DFT (115 atoms): 47 s on one shared H100.", "search for poses with the learned potential PET-MAD-S 1.6.0 and D3 (115 atoms): 1,323 s on 16 vCPUs (AMD EPYC).", "r²SCAN+rVV10 first steps from several poses in the DFT code, 5 runs (115 atoms): 391 to 768 s each on 8 vCPUs (AMD EPYC, Intel Xeon).", "r²SCAN+rVV10 relaxation, 7 runs (115 atoms): 119 to 493 s each on 8 vCPUs (AMD EPYC, Intel Xeon).", "r²SCAN+rVV10 single point, 2 runs (115 atoms): 188 to 268 s each on 8 vCPUs (AMD EPYC, Intel Xeon).", "rev-vdW-DF2 and RPBE single points, 2 runs (115 atoms): 49 to 85 s each on 8 vCPUs (AMD EPYC, Intel Xeon).", "HSE06 single point, 2 runs (115 atoms): 323 to 466 s each on 8 vCPUs (AMD EPYC, Intel Xeon).", "ωB97M-V single point, 2 runs (115 atoms): 488 to 1,177 s each on 16 vCPUs (AMD EPYC, Intel Xeon)."]}